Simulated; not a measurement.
{"formula": "K3ErSi3O8(OH)2", "space_group": "Pnma", "property": "effective masses", "method": {"name": "r²SCAN without spin–orbit coupling or phonons, as the bare bands' conductivity masses, averaged over each edge's carriers at 300 K", "program": "Our DFT code and BoltzTraP2 26.3.1"}, "notes": ["A carrier's mass is the harmonic mean over directions.", "The distance to the next band is the least at one k-point, among the states within 0.1 eV of the edge.", "Real 4f levels, which are left out, can lie within the gap, and then take the place of a band edge.", "Values are capped at 50 mₑ. A heavier mass is only rough, and the interpolation's noise can make it far too light.", "The remaining notes are on the crystal's structure and ground state.", "Er is calculated as trivalent, with its 4f electrons held in the core, so their moment and levels are left out. Its PAW file is pslibrary's, regenerated with an added f projector that was set by agreement with VASP.", "The gap in r²SCAN is usually too narrow, but the 4f levels that are left out, above all Pr's and Tb's, can really lie inside a wide gap, and make the real one narrower still."], "caution": "Some of these results are doubtful; see the notes after them.", "structure": {"cell": {"a": 13.142, "b": 13.467, "c": 5.846}, "sites": [["K", "4c", 0.1271, 0.25, 0.0811], ["K", "8d", 0.1378, 0.0152, 0.4137], ["Er", "4c", 0.4596, 0.25, 0.9137], ["H", "8d", 0.0713, 0.0619, 0.8861], ["Si", "4c", 0.2474, 0.25, 0.5854], ["Si", "8d", 0.0985, 0.6035, 0.9129], ["O", "4c", 0.1262, 0.25, 0.5755], ["O", "4c", 0.2963, 0.25, 0.8353], ["O", "8d", 0.0312, 0.6307, 0.1357], ["O", "8d", 0.0428, 0.6306, 0.6767], ["O", "8d", 0.1304, 0.0166, 0.9135], ["O", "8d", 0.2127, 0.6532, 0.9339]], "relaxed_in": "r²SCAN", "starting_structure": "a measured one from the Crystallography Open Database"}, "values": {"electron_mass_mₑ": 0.49, "electron_masses_by_direction_mₑ": {"along b": 0.46, "along c": 0.5, "along a": 0.5}, "electron_density_of_states_mass_mₑ": 0.48, "effective_density_of_conduction_states_at_300_K_per_cm3": 8.5e+18, "conduction_bottom_at": "Γ", "distance_to_the_next_conduction_band_eV": 0.8, "hole_mass_mₑ": 13, "hole_masses_by_direction_mₑ": {"along c": 4.8, "along b": "over 50", "along a": "over 50"}, "hole_density_of_states_mass_mₑ": 14, "effective_density_of_valence_states_at_300_K_per_cm3": 1.3e+21, "valence_top_at": "Γ", "distance_to_the_next_valence_band_eV": 0.0}, "ground_state": {"method": "r²SCAN", "program": "our DFT code", "energy_above_hull_meV_per_atom": 0, "magnetic_order_without_4f_moments": "none"}, "notes_on_the_results": {"notes": ["Holes, whose edge lies at Γ: 4.75 mₑ along c, 64 along b and 83 along a, with a harmonic mean of 12.6. Their density-of-states mass, with all bands and valleys, is 13.9 mₑ. At the edge's own wavevector, the next band lies 0.02 eV lower. Among the states within 0.1 eV of the edge, that vertical distance falls to zero."], "on_the_method": {"known_error": "We have no test on bands as narrow as its holes', whose masses depend strongly on the functional, and whose real carriers often hop as small polarons."}}, "run_times": {"this_property": ["Our DFT code, r²SCAN single point with band energies, 6 runs (76 atoms, 8 k-points): from 55 s (bands at 20 k-points) to 6.9 min (bands at 320 k-points) on 16 vCPUs (Intel Xeon), summing to 20 min.", "BoltzTraP2, band interpolation and Boltzmann transport (76 atoms, 22 bands, 340 irreducible k-points): 14 s on 4 vCPUs (AMD EPYC).", "Together these used 5.4 vCPU-hours."]}}